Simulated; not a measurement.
{"fragment": "Ru(CH2CHCHCH2)", "formula": "RuC4H6", "covered_by": "O*, 12 in the cell, or 8.9 a nm²", "face": "Ru(10-15)", "about": "Part of a network of reactions for the thermal atomic layer deposition of Ru on itself. The slab was cut from the crystal at rev-vdW-DF2's lattice (a = 2.711, c = 4.276 Å), and is 7.2 Å thick, with its lowest 50% of atoms held. It has narrow (0001) terraces, between steps of both close-packed sorts. In rev-vdW-DF2's tests of this slab with Cl, CO and an adatom, a finer k-mesh than the energies' moved an energy of adsorption by up to 0.01 eV (0.6%), a wider cell (where the site was the same) by 0.01 eV (0.6%), and more held layers by 0.13 eV (7.0%), where the percentages are of those energies' mean size.", "method": "Plane-wave PAW DFT in our DFT code. rev-vdW-DF2 made the structures and vibrations, from starts that learned potentials proposed, and r²SCAN+rVV10, optB88-vdW and RPBE are single points on those structures. optB88-vdW is close kin to rev-vdW-DF2, so their agreement shows little. RPBE has no dispersion, so it binds large fragments too weakly, to the slab and to each other. A star marks what is adsorbed. Energies are electronic, with no zero-point energy unless they say so. PET-MAD ran with D3 dispersion. The slab is Ru80, with its lowest 40 atoms held, in a cell of 1.35 nm² by 25 Å, with a dipole correction. Its k-mesh is 2×2 shifted for structures and 3×3 for energies, which are extrapolated from a Gaussian smearing of 0.2 eV. Each energy had a search for lower electronic states. rev-vdW-DF2's also tested for a magnet, and the other methods have spin only where it found one. In a bond or a structure the slab's atoms are marked (s) and the layer's (l), and z is from the slab's highest atom under the layer alone. Atoms count as bonded within 1.22 times the sum of their covalent radii plus 0.1 Å, and hollows of different stacking aren't told apart. Wavenumbers are with the slab held still, so by the reduced mass the stretch of a bond to one of its atoms is too low, by up to about half where that atom is much the lighter. The layer is held still too, so the stretch of a heavy atom's bond to one of its light atoms can be several times too low. The layer's copies are spectators, and whatever the equation names is added to them. Every structure has that same count, which stay whole on the slab but are arranged anew, and its energy is taken against the layer alone, as its own search arranged it, which needn't be the lowest way. What is added can squeeze the spectators into the rest of a small cell, which can cost more than on a wide face at this coverage. Only a metal atom that is added, bare or in a complex, may bond to spectators, and not if one of its ligands is their like. Any other bond to one counts as another species, and so as another step. Whether such a layer would form, or last at a process's temperature, isn't tested here.", "the_layer_alone_in_rev-vdW-DF2": {"copies_by_their_bonds": {"O to 3 Ru": 8, "O to 2 Ru": 4}}, "known_errors": ["Against 9 binding energies of H, O and small molecules on Ru, Rh and Ir, derived from measurements, the mean absolute error was 0.33 eV (29% of the mean size) in rev-vdW-DF2, 0.49 (43%) in r²SCAN+rVV10, 0.33 (29%) in optB88-vdW and 0.29 (25%) in RPBE. In rev-vdW-DF2, all of them were too strong. RPBE's error is mostly that of NH₃ and two alkanes, which it binds too weakly or not at all. In rev-vdW-DF2, 7 differences between them of over 0.2 eV (0.61 on average) were 25% off, and 100% had the right sign. So rev-vdW-DF2 missed our pass mark (0.2 eV and 25%, with differences under 50% off and 85% right in sign). Trends between faces are barely tested. No measured case had a halogen, a precursor or a large ligand, or was on Mo or a compound.", "In all 26 whole reactions that were checked against tabulated enthalpies (of metal halides, carbonyls and RuO₄), all four methods put the way from the gaseous precursor to the film too far uphill, by a mean 1.6 to 1.9 eV a molecule (47% to 57% of the mean size). Their spread doesn't show this error, and how it's shared among the steps is unknown.", "That check is of clean faces. Among spectators only two values were checked, water's binding among O on Ru and CO's barrier to burning among O on Rh (with 0.44 of a layer, against the measured 0.5), and the mean absolute error was 0.18 eV (20% of the mean size) in rev-vdW-DF2, 0.33 (37%) in r²SCAN+rVV10, 0.18 (21%) in optB88-vdW and 0.27 (30%) in RPBE. These are too few for a pass.", "A lower arrangement may exist. A fragment that is no step's reactant has seldom had such a start.", "Of 161 random states and tops on covered faces, a search twice as long from another seed found one lower by over 0.1 eV for 29 (18%), by 1.12 eV at most, and only a higher one for 25. It found one for 1 of the 2 that had none.", "In 14 random cases with no spin in the narrower cells, VASP's r²SCAN+rVV10 gave the saddles' heights over their two ends within 0.008 eV of this program's on average (1.0% of their mean size), and 0.04 eV at worst."], "search": "The learned potential PET-MAD relaxed 64 starts, and then 64 changes to the lowest. One more had DFT's state on the clean face, held while the spectators settled. Some were set aside, as it broke up (1 start). Another learned potential relaxed the lowest again. DFT relaxed 6 of the proposed structures.", "reaction": "Ru(solid) + 4 CH4(g) → Ru(CH2CHCHCH2)* + 5 H2(g)", "its_energy_eV": {"covered": {"rev-vdW-DF2": 3.56, "r²SCAN+rVV10": 3.95, "optB88-vdW": 3.42, "RPBE": 4.91, "range": "1.49 eV, 38% of their mean size (0.53 eV without RPBE)", "signs": "agree"}, "clean": {"rev-vdW-DF2": 2.17, "r²SCAN+rVV10": 2.33, "optB88-vdW": 2.2, "RPBE": 3.61}}, "rise_from_the_clean_face_eV": {"rev-vdW-DF2": 1.4, "r²SCAN+rVV10": 1.62, "optB88-vdW": 1.23, "RPBE": 1.31, "range": "0.39 eV, 28% of their mean size (0.39 eV without RPBE)", "signs": "agree"}, "in_rev-vdW-DF2": {"bonded": "Ru to 5 Ru", "bonded_on_the_clean_face": "Ru to 5 Ru; C to 2 Ru (×2); C to 1 Ru (×2)", "bonds_to_the_slab_Å": {"Ru1–Ru(s)": [2.56, 2.61, 2.67, 2.75, 2.78]}, "own_bonds_Å": {"Ru1–C2": 2.2, "Ru1–C5": 2.18, "C2–C5": 1.42, "Ru1–C7": 2.2, "C5–C7": 1.43, "Ru1–C9": 2.25, "C7–C9": 1.42}, "bader_charge_e": 0.33, "bader_charges_e": {"Ru1": 0.31, "C2": -0.13, "C5": -0.08, "C7": -0.08, "C9": -0.13}, "work_function_eV": {"the_layer_alone": 6.38, "with_it": 5.81}, "wavenumbers_cm-1": "48 73 87 95 138 144 276 313 358 415 469 592 710 737 882 908 921 935 962 1037 1048 1168 1210 1364 1420 1458 1463 3022 3029 3062 3072 3107 3124", "to_the_nearest_spectators_Å": ["H8–O(l) 2.47", "H8–O(l) 2.86", "H6–O(l) 2.95"], "structure_Å": "Ru1 0.00 0.00 0.66; C2 0.39 -1.33 2.38; H3 1.28 -0.92 2.86; H4 0.42 -2.41 2.22; C5 -0.89 -0.72 2.52; H6 -1.81 -1.31 2.47; C7 -1.00 0.71 2.49; H8 -2.00 1.15 2.41; C9 0.16 1.50 2.34; H10 0.02 2.57 2.15; H11 1.10 1.23 2.82; Ru(s) -0.16 1.61 -1.56; Ru(s) 0.12 -1.13 -1.64; Ru(s) -2.18 -0.05 -0.88; Ru(s) 2.03 1.73 -0.11; Ru(s) 2.30 -0.90 -0.17; O(l) -3.51 2.59 1.09; O(l) -4.32 -0.16 1.37; O(l) -4.02 -2.90 1.34"}, "notes": ["Ru(CH2CHCHCH2)* is bound differently on the clean face (Ru to 5 Ru; C to 2 Ru (×2); C to 1 Ru (×2)), so the two faces' values are of unlike states."], "run_times": ["a search for a fragment's layers with the learned potential PET-MAD (112 atoms): 3,385 s on 16 vCPUs (AMD EPYC).", "anneals by molecular dynamics, and relaxations with a learned potential, and not DFT (92 atoms): 122 s on one shared H100.", "relaxations with a learned potential, and not DFT, 2 runs (92 to 103 atoms): 2 s each on one shared H100.", "rev-vdW-DF2 relaxation of a slab in our DFT code, 11 runs (92 to 103 atoms): 61 to 1,205 s each on 16 vCPUs (AMD EPYC, Intel Xeon).", "rev-vdW-DF2 single point on a slab in our DFT code, with a search for lower electronic states, 5 runs (92 to 103 atoms): 26 to 1,853 s each on 16 vCPUs (AMD EPYC, Intel Xeon).", "a search for a fragment's poses with the learned potential PET-MAD (91 atoms): 850 s on 16 vCPUs (AMD EPYC).", "a search for a fragment's poses among spectators with the learned potential PET-MAD (103 atoms): 481 s on 16 vCPUs (AMD EPYC).", "a search for spectators' places around a held fragment with the learned potential PET-MAD (103 atoms): 89 s on 16 vCPUs (AMD EPYC).", "r²SCAN+rVV10 single point on a slab in our DFT code, with a search for lower electronic states, 2 runs (92 to 103 atoms): 371 to 382 s each on 16 vCPUs (AMD EPYC, Intel Xeon).", "optB88-vdW single point on a slab in our DFT code, with a search for lower electronic states, 2 runs (92 to 103 atoms): 131 to 192 s each on 16 vCPUs (AMD EPYC, Intel Xeon).", "RPBE single point on a slab in our DFT code, with a search for lower electronic states, 2 runs (92 to 103 atoms): 62 to 131 s each on 16 vCPUs (AMD EPYC, Intel Xeon).", "rev-vdW-DF2 force constants of an adsorbate by finite differences in our DFT code, 2 runs (103 atoms): 1,317 to 2,108 s each on 16 vCPUs (AMD EPYC, Intel Xeon)."]}